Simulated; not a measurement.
{"formula": "YNi2Zn", "space_group": "P6_3/mmc", "property": "Bader charges", "method": {"name": "r²SCAN, with Bader's analysis of the density", "program": "our DFT code", "known_error": "In our tests on over 100 crystals, our DFT code's and VASP's mean charges of an element differed by 0.01 e in the median, and by about 0.3 e at most, in perchlorates, where our DFT code's match a calculation with all the electrons."}, "notes": ["A Bader charge is not an oxidation state: in a salt it's usually smaller, and in an alloy it also counts how the atoms share the space.", "Our own script averages the atoms' charges, and gives any maximum of the density on a bond between two like atoms of a non-metal or metalloid to those atoms.", "Electrons between the atoms, as in an electride, count as an atom's unless the density has a maximum there."], "structure": {"cell": {"a": 4.105, "c": 8.859}, "sites": [["Y", "2c", "1/3", "2/3", 0.25], ["Ni", "4f", "1/3", "2/3", 0.5583], ["Zn", "2a", 0, 0, 0]], "relaxed_in": "r²SCAN", "starting_structure": "a calculated one from the Alexandria database"}, "values": {"mean_charges_e": {"Y": 1.66, "Ni": -0.76, "Zn": -0.14}, "mean_basin_volumes_Å3": {"Y": 15.6, "Ni": 16.7, "Zn": 15.7}}, "ground_state": {"method": "r²SCAN", "program": "our DFT code", "energy_above_hull_meV_per_atom": 36, "magnetic_order": "none"}, "run_times": {"this_property": ["Our DFT code, r²SCAN single point with Bader charges (8 atoms, 864 k-points): 30 s on 4 vCPUs (Intel Xeon)."]}}